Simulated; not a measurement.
{"formula": "SrMgCu10", "space_group": "Pmmm", "property": "optical response and colour of a metal", "method": {"name": "r²SCAN", "program": "dft", "known_error": "In our tests on 21 metals, its reflectance near 633 nm missed the measured one by 4 percentage points in the median, but by 19 to 28 in copper, TiN and AuAl₂, and in an earlier test by 38 in VN."}, "notes": ["The spectrum is that of independent particles, without local fields or spin–orbit coupling. The free electrons' damping isn't calculated, but taken as 0.1 eV. The transitions between bands are smeared by 0.1 eV, and their lifetimes, which would smooth peaks and dips, are left out.", "A reflectance is a flat surface's at normal incidence, and the colour is that of its mirror reflection in daylight. They and ε are means over polarisations. The film is free-standing and has that mean ε, and the sunlight is AM1.5G. The sphere is far smaller than the wavelength, and a value for a range is a mean over photon energy.", "r²SCAN puts the filled d bands of Cu too high, so any transitions from them begin too low, in a true metal by some tenths of an eV.", "The lowest plasmon is taken as the first energy at which ε₁ rises through zero with an ε₂ under 2, or under 5 if that zero is sharp. The strongest peak of energy loss can lie far higher."], "values": {"unscreened_plasma_energy_of_free_electrons_eV": 5.52, "least_unscreened_plasma_energy_over_polarisations_eV": 4.8, "polarisation_of_plasmon_and_onset": "along a", "lowest_plasmon_eV": 7.77, "interband_onset_eV": null, "reflectance_percent": {"450 nm": 58, "550 nm": 64, "633 nm": 72, "650 nm": 73}, "permittivity_at_633_nm": {"ε1": -12, "ε2": 11}, "interband_ε2": {"0.5 eV": 114, "0.75 eV": 51, "1 eV": 28, "1.25 eV": 26, "1.5 eV": 17, "2 eV": 10, "3 eV": 7.7, "5 eV": 4.0}, "plasmonic_quality_−ε1/ε2_at_633_nm": 1.1, "colour_CIELAB": {"L*": 84, "a*": 3, "b*": 6, "C*": 7}, "sunlight_absorbed_by_an_opaque_piece_percent": 27, "daylight_through_a_10_nm_film_percent": 36, "width_of_hyperbolic_range_eV": 0.0, "absorption_of_a_small_sphere_in_water_um2_per_um3": {"400 to 700 nm": 24, "700 to 1350 nm": 3.2}, "mean_interband_ε2_from_800_to_2500_nm": 40}, "structure": {"cell": {"a": 4.04, "b": 4.993, "c": 8.671}, "sites": [["Sr", "1a", 0, 0, 0], ["Mg", "1g", 0, 0.5, 0.5], ["Cu", "1d", 0.5, 0, 0.5], ["Cu", "1f", 0.5, 0.5, 0], ["Cu", "2q", 0, 0, 0.347], ["Cu", "2r", 0, 0.5, 0.1893], ["Cu", "4v", 0.5, 0.2545, 0.2605]], "relaxed_in": "r²SCAN", "starting_structure": "a calculated one from the Alexandria database"}, "ground_state": {"method": "r²SCAN", "program": "dft", "energy_above_hull_meV_per_atom": 29, "magnetic_order": "none"}, "notes_on_the_results": {"notes": ["The free electrons' plasma energy is 5.52 eV (6.5 along a, 4.8 along b and 5.1 along c). The plasmon is given for light polarised along a, where the crystal conducts best. With the transitions between bands, the lowest plasmon lies at 7.77 eV, where that polarisation's ε₁ rises through zero and ε₂, with the free electrons' part, is 1.6. By axis, the lowest plasmons are: 7.77 eV along a, none under 8 eV along b and none under 8 eV along c.", "For light polarised along a, the ε₂ of the transitions between bands is already over 1 at 0.3 eV, the lowest energy that is looked at, so no onset is given. A clear window, in which it stays under 1 just above the plasmon, is looked for only where the plasmon lies under 5 eV.", "At 633 nm, depending on the polarisation, it reflects 77% along a, 70% along b and 69% along c, a contrast of 7 points by the unrounded values.", "The absorption of a small sphere of it in water has no strong, clear peak between 0.5 and 5 eV, but rises to 111 μm² per μm³ by 5 eV. The sphere's plasmon needs ε₁ near −3.5 and a small ε₂.", "From 7.78 eV to 8 eV, the highest that is looked at, ε₁ is negative for one polarisation and positive for another. But to count as hyperbolic it has to be larger in size than ε₂ in both, and no such range is 0.05 eV wide. Within that stretch it comes nearest at 7.99 eV, where ε is 0.20 + 1.6i along a, −0.31 + 2.2i along b and −0.17 + 2.0i along c."]}, "run_times": {"this_property": ["r²SCAN single point with independent-particle optics (12 atoms, 336 k-points, 168-point k-mesh for the optics, 167 bands, k·p interpolation between the k-points): 80 s on 4 vCPUs (AMD EPYC 9R45)."]}}